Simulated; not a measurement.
{"step": "Ru(MeCp)* + H* → Ru* + MeCpH*", "abbreviations": {"MeCpH": "1-methylcyclopentadiene, C6H8", "MeCp": "methylcyclopentadienyl, C6H7"}, "face": "Ru(0001)", "about": "Part of a network of reactions for the thermal atomic layer deposition of Ru on itself. The slab was cut from the crystal at rev-vdW-DF2's lattice (a = 2.711, c = 4.276 Å), and is 6.4 Å thick, with its lowest 50% of atoms held. In rev-vdW-DF2's tests of this slab with Cl, CO and an adatom, a finer k-mesh than the energies' moved an energy of adsorption by up to 0.01 eV (0.5%), a wider cell (where the site was the same) by 0.01 eV (0.6%), and more held layers by 0.07 eV (3.3%), where the percentages are of those energies' mean size.", "method": "Plane-wave PAW DFT in our DFT code. rev-vdW-DF2 made the structures and vibrations, from starts that learned potentials proposed, and r²SCAN+rVV10, optB88-vdW and RPBE are single points on those structures. optB88-vdW is close kin to rev-vdW-DF2, so their agreement shows little, and RPBE has no dispersion, so it binds large fragments too weakly. A star marks what is adsorbed. Each fragment is alone in its cell on a clean face, where a film that grows is crowded and rough. Energies are electronic, with no zero-point energy unless they say so. The slab is Ru64, with its lowest 32 atoms held, in a cell of 1.02 nm² by 25 Å, with a dipole correction. Its k-mesh is 2×2 shifted for structures and 3×3 shifted for energies, which are extrapolated from a Gaussian smearing of 0.2 eV. Each energy had a search for lower electronic states. rev-vdW-DF2's also tested for a magnet, and the other methods have spin only where it found one. Wavenumbers are with the slab held still, so by the reduced mass the stretch of a bond to one of its atoms is too low, by up to about half where that atom is much the lighter. Reactants and products are each at their lowest found, and apart, from runs that aren't among those timed here. Atoms count as bonded within 1.22 times the sum of their covalent radii plus 0.1 Å, and hollows of different stacking aren't told apart.", "search": "The learned potential PET-MAD began 64 scans, and refined the lowest. Another learned potential climbed from 32 copies of the lowest tops. DFT tried 3 of the lowest paths, and a lower one may exist. Moves between sites and conformers are taken to be faster than the step. One calculator jumped between all these structures, which is the likely cause of any warning on its trajectory's energy.", "known_errors": ["Against 15 barriers of small molecules on Ru, Rh, Ir and NiAl, derived from measurements (three are those of functionals that match molecular beams, one of them RPBE), the mean absolute error was 0.41 eV (46% of the mean size) in rev-vdW-DF2, 0.50 (55%) in r²SCAN+rVV10, 0.35 (39%) in optB88-vdW and 0.16 (18%) in RPBE. On average rev-vdW-DF2 put the 7 from the gas 0.56 eV (77%) too low, the 5 splittings on the surface 0.29 eV (31%) too low and the 3 recombinations 0.28 eV (22%) too high. In rev-vdW-DF2, 29 differences between them of over 0.2 eV (0.87 on average) were 58% off, and 86% had the right sign. So rev-vdW-DF2 missed our pass mark (0.2 eV and 25%, with differences under 50% off and 85% right in sign). RPBE met it. Trends between faces are barely tested. No measured case had a halogen, a precursor or a large ligand, or was on Mo or a silicide.", "In all 26 whole reactions that were checked against tabulated enthalpies (of metal halides, carbonyls and RuO₄), all four methods put the way from the gaseous precursor to the film too far uphill, by a mean 1.6 to 1.9 eV a molecule (47% to 57% of the mean size). Their spread doesn't show this error, and how it's shared among the steps is unknown.", "A random 162 steps were searched again on PET-MAD alone, about three times as hard and from another seed. In rev-vdW-DF2 its top was over 0.1 eV lower (about 14% of a typical barrier) in 24, and that much higher in 11. Only 10 of the lower ones were converged saddles that lead to the products, and those were at most 0.5 eV lower.", "As a test of the program alone, VASP made r²SCAN+rVV10 single points on the same structures for 1099 steps of smaller fragments without spin. Its barriers differed from our DFT code's by a mean 0.004 eV (0.6% of their mean size), and by at most 0.03."], "outcome": "On the lowest proposed path DFT couldn't converge this step's saddle, so the barrier is only an estimate, which may be too high or too low. The top is no stationary point: DFT relaxed it with its reacting coordinates held where PET-MAD's path was highest, and with springs on any other bond within the adsorbate that was about to part. ", "reaction_energy_eV": {"rev-vdW-DF2": 0.7, "r²SCAN+rVV10": 0.74, "optB88-vdW": 0.76, "RPBE": 1.32, "range": "0.62 eV, 70% of their mean size (0.06 eV without RPBE)", "signs": "agree"}, "in_rev-vdW-DF2": {"apart": {"Ru(MeCp)*": "Ru to 3 Ru", "H*": "H to 3 Ru", "Ru*": "Ru to 3 Ru", "MeCpH*": "C to 1 Ru (×4); H to 1 Ru"}, "at_the_top": {"bonds_to_the_slab_Å": {"Ru1–Ru(s)": [2.33, 2.43, 2.46], "C6–Ru(s)": [2.21], "C7–Ru(s)": [2.28, 2.32], "H8–Ru(s)": [1.98]}, "own_bonds_Å": {"C2–C6": 1.51, "C6–C7": 1.46, "C7–H8": 1.15, "Ru1–C9": 2.23, "C7–C9": 1.5, "Ru1–C11": 2.18, "C9–C11": 1.44, "C6–C13": 1.54, "C11–C13": 1.52, "C13–H15": 1.18}, "bader_charge_e": -0.28, "bader_charges_e": {"Ru1": 0.14, "C2": 0.02, "C6": -0.09, "C7": -0.22, "C9": -0.15, "C11": -0.16, "C13": 0.02}, "work_function_eV": {"clean": 5.3, "with_it": 4.18}, "d_band_centre_of_the_bonded_atoms_when_clean_eV": -1.46, "largest_move_of_a_slab_atom_Å": 0.2, "wavenumbers_cm-1": "79 93 106 145 176 188 204 233 281 295 331 391 456 538 616 701 735 790 868 888 890 931 949 992 1033 1051 1075 1134 1169 1243 1269 1285 1329 1342 1367 1424 1433 2344 2434 2712 2879 2894 2959 3039 3054"}}, "run_times": ["a search for a fragment's poses with the learned potential PET-MAD (78 atoms): 419 s on 16 vCPUs (Intel Xeon).", "a search for a step's saddles with the learned potential PET-MAD (79 atoms): 3,541 s on 16 vCPUs (AMD EPYC).", "rev-vdW-DF2 search for a saddle and its ends in our DFT code, with the learned potential PET-MAD choosing the steps (79 atoms): 7,161 s on 16 vCPUs (AMD EPYC).", "rev-vdW-DF2 relaxation of a slab in our DFT code (64 atoms): 29 s on 16 vCPUs (AMD EPYC).", "rev-vdW-DF2 single point on a slab in our DFT code, with a search for lower electronic states, 3 runs (64 to 79 atoms): 18 to 319 s each on 16 vCPUs (AMD EPYC).", "r²SCAN+rVV10 single point on a slab in our DFT code, with a search for lower electronic states, 2 runs (64 to 79 atoms): 115 to 201 s each on 16 vCPUs (AMD EPYC, Intel Xeon).", "optB88-vdW single point on a slab in our DFT code, with a search for lower electronic states, 2 runs (64 to 79 atoms): 35 to 98 s each on 16 vCPUs (AMD EPYC, Intel Xeon).", "RPBE single point on a slab in our DFT code, with a search for lower electronic states, 2 runs (64 to 79 atoms): 31 to 65 s each on 16 vCPUs (AMD EPYC, Intel Xeon).", "searches for saddles and their ends with a learned potential, and not DFT (79 atoms): 27 s on one shared H100.", "rev-vdW-DF2 force constants of an adsorbate by finite differences in our DFT code, 3 runs (79 atoms): 412 to 1,664 s each on 16 vCPUs (AMD EPYC, Intel Xeon)."]}